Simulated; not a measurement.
{"film": "amorphous Y₂Si₂O₇", "guest": "Zn", "charge": "+2", "method": "Plane-wave PAW DFT in our DFT code, at Γ, in fixed periodic cells with one added atom of the guest. Many starts were proposed by a learned potential, and r²SCAN found every structure here, with a cutoff of 330 eV, coarse grids and a held total spin. Energies are single points at those structures, with a free spin and the program's search for lower electronic states, in r²SCAN, r²SCAN+rVV10 and PBEsol at 570 eV, and in HSE06 and DD-PBE0 at 510 eV. (The cutoffs are smooth, and the program's warnings quote their upper ends, 10% higher.) Another method may prefer another site, spin or path than r²SCAN's. DD-PBE0 is PBE0 with 1/ε∞ of exact exchange, here 0.32. A full shell with a wide gap was tested for a magnetic state only in r²SCAN. There is no spin–orbit coupling, and no thermal or zero-point term. A cell's highest filled and lowest empty Kohn–Sham levels are given where they lie at the guest, shifted for its images, which can put them outside the gap.", "cells": "The film is modelled by 5 periodic cells, with no surface, which were chosen from 8 for a low energy and a wide gap. They were quenched from the melt, with springs to keep hot anions from pairing: 5 by the learned potential NEP89, under 1 GPa, at a median of about 9 K/ps. The learned potential PET-MAD-S 1.6 then annealed each briefly and kept whichever of 210 or more local disturbances lowered it, and r²SCAN+rVV10 relaxed it to zero stress. This record uses 2 of them.", "check_against_measurements": "This film and charge haven't been checked. In the method's main check, which it missed, singly charged ions' barriers in SiO₂ and As₂Se₃ were about a quarter too low. Six looser comparisons were from 56% too low to 31% too high, and four disputed or doubtful measurements were missed by factors of 2 to 9.", "known_errors": "Cells' barriers scatter by a median 21% of their mean. A missed chain leaves a barrier too high, and a missed site too low. Searched twice as hard from another seed, 11 barriers under 2.8 eV moved by a mean of 7% (37% at worst). Higher ones are usually too high: 11 moved by a mean of 12% (39% at worst), mostly downwards. The RPA, at r²SCAN's structures, differed from 113 full shells' barriers by a mean of 4%, and VASP's r²SCAN from 14 barriers by 1%. In cells four times as large, 9 barriers at charge +1 moved by a mean of 1.4%, and 3 other saddles weren't found again. Real films have rarer and deeper traps, and other defects, than a few small cells do.", "film_alone": {"atoms_in_a_cell": {"O": 70, "Si": 20, "Y": 20}, "density_g_per_cm3": 4.04, "r²SCAN_permittivity_at_Γ_as_a_median_of_three_cells": {"static": 10.99, "optical": 3.09}, "gap_at_Γ_eV": {"r²SCAN": 4.9, "r²SCAN+rVV10": 4.79, "PBEsol": 4.26, "HSE06": 6.02, "DD-PBE0": 7.46}}, "definitions": "A cell's barrier is the highest top on the lowest chain of hops found that takes the guest from its lowest site to a site at least 10 Å away, and counts from the lowest site. The search, in r²SCAN, pulled the guest from the low sites in many directions, ran elastic bands between some of them, converged the saddles that mattered, and relaxed to both sides of each. The other methods were run only at the first site and r²SCAN's one or two highest tops, so they can miss their own highest. It's that atom's own barrier, with no field and no other defect. The charge is the whole cell's, and the barrier has no correction for its images. The film's strain energy is that of its atoms as they stand, with the guest taken away, over the untouched film. Its lasting change compares the last site with the first, each emptied and relaxed. Two of the film's atoms count as bonded up to 0.33 Å over their covalent radii's sum, unless both are Si, Ge, B or P and they share two or more N, O or C neighbours. A bond is listed as broken or made only if their distance also changes by over 0.5 Å, and a metal's contacts with metals, Si or Ge aren't listed.", "this_charge's_mean_energy_over_the_stablest_at_mid-gap_eV": {"r²SCAN": 0.0, "HSE06": 0.0}, "methods_spread_percent_of_r²SCAN's": 9, "methods_agree_on_the_cells'_order": true, "rates": {"about": "log₁₀ of the rate a second of such a move, from each method's mean barrier, with an assumed prefactor of 10¹³ a second, no field, and the film and the charge unchanged. An error of 0.2 eV is 1.5 powers of ten at 400 °C.", "100 °C": {"r²SCAN": -24.4, "r²SCAN+rVV10": -24.3, "PBEsol": -21.3, "HSE06": -24.4, "DD-PBE0": -24.8, "r²SCAN's_slowest_and_fastest_cells": [-24.8, -24.0]}, "400 °C": {"r²SCAN": -7.7, "r²SCAN+rVV10": -7.7, "PBEsol": -6.0, "HSE06": -7.7, "DD-PBE0": -8.0, "r²SCAN's_slowest_and_fastest_cells": [-7.9, -7.5]}}, "by_cell": {"cell 1": {"search": "11 paths that a learned potential proposed, 996 pulls (12 of them drawing together atoms of the film that had lost a bond) and 26 bands met 235 sites and 89 converged saddles, in 32,682 force calls, of which the last 3,811 gained little or nothing. It had gone on from a lower site that was found after it first ended.", "r²SCAN": {"lowest_site": {"film's_bonds_changed": {"broken": {"Y–O": 8, "Si–O": 1}, "made": {"Y–O": 5, "Si–O": 1}}, "neighbours_Å": "O 1.93, O 1.98, O 2.14, O 2.17, O 2.33", "guest's_Bader_charge_e": 1.33, "cell's_moment_μB": 0, "highest_filled_level": {"over_the_film's_valence_edge_eV": -0.35, "share_on_the_guest": 0.08}, "film's_strain_energy_eV": 2.92, "atoms_within_3.6_Å_of_the_guest_xyz": "O 1.86 0.26 -0.41; O -0.68 -0.90 1.63; O -0.46 0.39 -2.05; O -0.13 2.16 0.16; O 0.86 -2.13 -0.40; Si -1.67 2.58 -0.07; O -2.75 1.49 0.44; Y 2.06 2.40 -0.67; Y 2.14 -0.65 -2.42; Y 2.89 -1.50 0.64; O 2.47 0.09 2.23; Y -1.41 -3.00 0.86; Si -1.15 1.67 -2.76; Y -2.59 0.27 2.27; Si 0.48 -3.16 -1.59; Y 0.70 -0.30 3.51"}, "highest_top": {"distance_from_the_lowest_site_Å": 7.8, "film's_bonds_changed_since_then": {"broken": {"Y–O": 28, "Si–O": 2}, "made": {"Y–O": 28, "Si–O": 2}}, "neighbours_Å": "O 1.94, O 2.00, O 2.01, O 2.06", "guest's_Bader_charge_e": 1.33, "cell's_moment_μB": 0, "film's_strain_energy_eV": 4.66, "atoms_within_3.6_Å_of_the_guest_xyz": "O -1.19 0.74 -1.35; O 1.47 0.95 0.96; O -0.98 -0.14 1.75; O 0.78 -1.21 -1.48; O -0.23 2.80 0.15; Si -1.10 2.34 -1.23; Si 1.34 2.50 0.57; Y 1.09 -0.58 2.83; Y -1.24 -1.94 -2.18; O 2.54 -1.59 1.41; Si -1.97 0.88 2.57; Si 1.26 -0.85 -3.04; O 0.11 -2.64 2.28"}, "hops": [{"top_eV": 2.73, "neighbours_at_the_top_Å": "O 1.86, O 1.87, O 2.08, O 2.48", "next_site_eV": 1.62, "neighbours_there_Å": "O 1.86, O 1.95, O 2.00, O 2.10, O 2.48", "guest_moves_Å": 3.8, "film's_largest_move_Å": 2.8, "lesser_sites_passed": 4}, {"top_eV": 2.7, "neighbours_at_the_top_Å": "O 1.98, O 2.03, O 2.07, O 2.08, O 2.09", "next_site_eV": 1.88, "neighbours_there_Å": "O 2.01, O 2.02, O 2.02, O 2.02, O 2.14", "guest_moves_Å": 0.4, "film's_largest_move_Å": 1.3, "lesser_sites_passed": 1}, {"top_eV": 2.64, "neighbours_at_the_top_Å": "O 1.88, O 1.90, O 1.95", "next_site_eV": 1.9, "neighbours_there_Å": "O 1.98, O 2.05, O 2.06, O 2.11, O 2.43", "guest_moves_Å": 5.2, "film's_largest_move_Å": 1.1, "lesser_sites_passed": 11}, {"top_eV": 2.6, "neighbours_at_the_top_Å": "O 1.96, O 1.96, O 2.12, O 2.21", "next_site_eV": 2.09, "neighbours_there_Å": "O 1.83, O 1.91, O 2.00", "guest_moves_Å": 2.9, "film's_largest_move_Å": 1.2, "lesser_sites_passed": 8}, {"top_eV": 2.8, "neighbours_at_the_top_Å": "O 1.94, O 2.00, O 2.01, O 2.06", "next_site_eV": 0.96, "neighbours_there_Å": "O 1.89, O 1.94, O 1.94", "guest_moves_Å": 3.8, "film's_largest_move_Å": 1.9, "lesser_sites_passed": 2}, {"top_eV": 2.39, "neighbours_at_the_top_Å": "O 1.87, O 1.89, O 2.03, O 2.34", "next_site_eV": 1.75, "neighbours_there_Å": "O 1.83, O 1.86, O 1.97, O 2.26", "guest_moves_Å": 1.2, "film's_largest_move_Å": 2.1}], "film's_bonds_changed_at_the_end": {"broken": {"Y–O": 31, "Si–O": 2}, "made": {"Y–O": 35, "Si–O": 2}}, "lasting_change_in_the_film_eV": -0.42}}, "cell 2": {"search": "12 paths that a learned potential proposed, 662 pulls (10 of them drawing together atoms of the film that had lost a bond) and 14 bands met 182 sites and 58 converged saddles, in 23,333 force calls, of which the last 3,762 gained little or nothing. It had gone on from a lower site that was found after it first ended.", "r²SCAN": {"lowest_site": {"film's_bonds_changed": {"broken": {"Y–O": 20, "Si–O": 1}, "made": {"Y–O": 20, "Si–O": 2}}, "neighbours_Å": "O 2.00, O 2.03, O 2.04, O 2.05, O 2.39", "guest's_Bader_charge_e": 1.4, "cell's_moment_μB": 0, "film's_strain_energy_eV": 2.01, "atoms_within_3.6_Å_of_the_guest_xyz": "O 1.89 0.28 -0.60; O 0.14 -1.83 -0.87; O -1.68 0.18 -1.15; O 0.07 -0.59 1.96; O -0.58 2.03 1.13; O -0.09 2.42 -1.48; O -2.02 -1.99 1.03; Si -1.22 -1.49 2.35; Si -0.52 3.11 -0.06; Y -0.50 -1.24 -2.91; Si -3.16 0.36 -0.51; Si 0.89 -3.23 -0.58; Si 2.89 1.49 -1.03; Y 1.19 1.09 3.00; O -3.27 1.13 0.93"}, "highest_top": {"distance_from_the_lowest_site_Å": 9.4, "film's_bonds_changed_since_then": {"broken": {"Y–O": 9}, "made": {"Y–O": 9}}, "neighbours_Å": "O 1.93, O 1.97, O 2.07, O 2.36, O 2.44", "guest's_Bader_charge_e": 1.35, "cell's_moment_μB": 0, "lowest_empty_level": {"over_the_film's_valence_edge_eV": 3.21, "share_on_the_guest": 0.33}, "film's_strain_energy_eV": 0.97, "atoms_within_3.6_Å_of_the_guest_xyz": "O -1.91 0.01 -0.30; O 1.70 1.00 0.02; O 0.61 -0.16 -1.97; O -1.12 0.59 1.99; O -1.00 -1.73 1.41; Si -2.08 -0.50 1.27; Si 2.08 0.50 -1.55; O -1.13 2.26 -1.41; Si -2.44 1.34 -1.16; O 0.39 2.69 1.61; Si 1.83 2.40 0.99; O 0.97 -3.02 -0.48; O -1.65 -2.63 -1.10; Y 0.09 -2.46 -2.33; Y 0.17 -0.73 3.34; O 3.11 -0.72 -1.25"}, "hops": [{"top_eV": 2.3, "neighbours_at_the_top_Å": "O 1.82, O 1.82, O 1.86", "next_site_eV": 1.6, "neighbours_there_Å": "O 1.89, O 1.92, O 1.92, O 1.94", "guest_moves_Å": 2.5, "film's_largest_move_Å": 2.0, "lesser_sites_passed": 1}, {"top_eV": 2.46, "neighbours_at_the_top_Å": "O 1.87, O 1.90, O 1.97, O 2.37", "next_site_eV": 2.3, "neighbours_there_Å": "O 1.99, O 2.11, O 2.13, O 2.19, O 2.31", "guest_moves_Å": 2.1, "film's_largest_move_Å": 0.6}, {"top_eV": 2.61, "neighbours_at_the_top_Å": "O 1.96, O 1.97, O 2.02, O 2.33", "next_site_eV": 1.96, "neighbours_there_Å": "O 1.96, O 1.98, O 2.00, O 2.13, O 2.32", "guest_moves_Å": 1.4, "film's_largest_move_Å": 1.5}, {"top_eV": 2.64, "neighbours_at_the_top_Å": "O 1.83, O 1.85, O 2.44", "next_site_eV": 0.62, "neighbours_there_Å": "O 1.89, O 2.00, O 2.01, O 2.04", "guest_moves_Å": 3.6, "film's_largest_move_Å": 1.7}, {"top_eV": 1.78, "neighbours_at_the_top_Å": "O 1.82, O 1.86, O 2.30, Y 3.58", "next_site_eV": 1.09, "neighbours_there_Å": "O 1.90, O 1.91, O 1.92", "guest_moves_Å": 3.9, "film's_largest_move_Å": 1.9, "lesser_sites_passed": 2}, {"neighbours_at_the_top_Å": "O 1.93, O 1.97, O 2.07, O 2.36, O 2.44", "next_site_eV": 2.15, "neighbours_there_Å": "O 1.97, O 2.05, O 2.12, O 2.20, O 2.26", "guest_moves_Å": 3.8, "film's_largest_move_Å": 1.8, "lesser_sites_passed": 1}], "film's_bonds_changed_at_the_end": {"broken": {"Y–O": 10}, "made": {"Y–O": 9}}, "lasting_change_in_the_film_eV": -0.65}}}, "run_times": ["further relaxations at one charge, in r²SCAN at the searches' cutoff, in our DFT code, 2 runs (111 atoms): 54 to 59 s each on one H100.", "a stretch of the search for hops, in r²SCAN at the searches' cutoff, in our DFT code, 8 runs (111 atoms): 317 to 3,234 s each on one H100.", "searches for saddles and their ends with a learned potential, and not DFT, 8 runs (111 atoms): 297 to 413 s each on one shared H100.", "saddles from proposed paths, in r²SCAN at the searches' cutoff, in our DFT code, 4 runs (111 atoms): 52 to 94 s each on one H100.", "bands that could complete a lower chain, in r²SCAN at the searches' cutoff, in our DFT code, 2 runs (111 atoms): 33 to 59 s each on one H100.", "relaxations of the film with the guest taken out, in r²SCAN at the searches' cutoff, in our DFT code, 4 runs (110 atoms): 185 to 872 s each on 4 vCPUs (AMD EPYC 9755).", "single points in r²SCAN, with the search for lower states, in our DFT code, 10 runs (110 to 111 atoms): 86 to 714 s each on 8 vCPUs (AMD EPYC 9755).", "single points in r²SCAN, then r²SCAN+rVV10, then PBEsol, with the search for lower states, in our DFT code, 6 runs (111 atoms): 132 to 179 s each on 8 vCPUs (AMD EPYC 9755).", "single points in HSE06, then DD-PBE0, with the search for lower states, in our DFT code, 6 runs (111 atoms): 16 to 22 s each on one H100."]}